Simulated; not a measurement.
{"formula": "AgFe2S3", "space_group": "Cmce", "property": "orbital make-up of the electronic states", "method": {"name": "r²SCAN, with Löwdin's projections of the states", "program": "our DFT code", "known_error": "In our tests on 61 crystals, our DFT code and VASP agreed within 0.05 eV on a centre and 1 point on a share nine times in ten, but another choice of orbitals often changes a share by 10 to 60% of itself, and typically moves a centre by 0.1 eV, or by 0.3 for an early metal's d and 0.7 for a metal's p."}, "notes": ["Our DFT code projects the states on free atoms' orbitals, made orthogonal by Löwdin's method, and our own script averages over energy, so counts and shares are approximate.", "A shell's centre is the mean energy of the middle 80% of its filled states, over all its element's atoms, and its marks are the means around their 10% and 90% points. Its count includes its share of the bonds, so a formally empty shell has one too.", "Energies are from the valence-band top, and states are counted down to −12 eV, or −17 for S 3p. A shell may have gaps between its marks, so its centre is a mean and needn't be a level. Weight in a distant band can pull a mark far out, and the centre too.", "The shares of the highest filled and the lowest empty state are means over any states that are degenerate with them. Those within 0.3 eV can differ, since a flatter band nearby can outweigh that state.", "The rest of the states lies in shells that aren't named, such as most elements' outer s, or in no orbital, as between the atoms. Most metals' empty p shells aren't projected on, so their neighbours' counts and shares take in part of that weight.", "The remaining notes are on the crystal's structure and ground state.", "A real form can lie above another if it is made at high pressure or temperature. DFT can also misrank two forms, as r²SCAN puts rutile above anatase, and hcp Co above bcc.", "r²SCAN's large moments can open a gap in a chalcogenide or pnictide of Fe, Co or Ni that is really a metal, as FeSe is, though a real gap may also be over twice as wide.", "r²SCAN can choose the wrong magnetic order, or give one to a crystal that really has none."], "values": {"filled_shells": {"Ag 4d": {"electrons_per_atom": 9.8, "centre_eV": -3.32, "lower_mark_eV": -4.8, "upper_mark_eV": -1.5}, "Fe 3d": {"electrons_per_atom": 6.3, "centre_eV": -3.28, "lower_mark_eV": -5.2, "upper_mark_eV": -0.7}, "S 3p": {"electrons_per_atom": 4.9, "centre_eV": -3.37, "lower_mark_eV": -5.4, "upper_mark_eV": -0.9}}, "shares_within_0.3_eV_of_the_valence_band_top_percent": {"Fe 3d": 67, "S 3p": 24, "Ag 4d": 4, "the rest": 5}, "shares_within_0.3_eV_of_the_conduction_band_bottom_percent": {"Fe 3d": 80, "S 3p": 11, "Ag 4d": 1, "the rest": 8}, "shares_of_the_highest_filled_state_percent": {"Fe 3d": 74, "S 3p": 16, "Ag 4d": 3, "the rest": 7}, "shares_of_the_lowest_empty_state_percent": {"Fe 3d": 71, "S 3p": 15, "the rest": 13}}, "structure": {"cell": {"a": 11.589, "b": 6.589, "c": 12.943}, "sites": [["Ag", "8f", 0, 0.1451, 0.1956], ["Fe", "16g", 0.1648, 0.1592, 0.4372], ["S", "8f", 0, 0.2082, 0.876], ["S", "16g", 0.1768, 0.172, 0.6144]], "relaxed_in": "r²SCAN", "starting_structure": "a measured one from the Crystallography Open Database"}, "ground_state": {"method": "r²SCAN", "program": "our DFT code", "energy_above_hull_meV_per_atom": 6, "magnetic_order": "antiferromagnetic"}, "notes_on_the_results": {"notes": ["The remaining notes are on the crystal's structure and ground state.", "The crystal lies 6 meV per atom above another structure of this formula, a measured one (COD 9013697) in space group P2_1/c."]}, "run_times": {"this_property": ["Our DFT code, r²SCAN single point with density of states (24 atoms, 75 k-points, 500-point k-mesh for the density of states, spin-polarised): 3.2 min on 16 vCPUs (AMD EPYC)."]}}